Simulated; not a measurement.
{"series": "Ir(Me-amd)(CO)* → Ir(Me-amd)* + CO* (Me-amd is N,N'-dimethylacetamidinate, C4H9N2) on IrSi(011)", "what_changes": "the layer that covers the face", "about": "These values are gathered from the members' own records, and the series may have further members that aren't given here. A pair of members is compared in the methods that have both. The methods disagree on it if two put it in opposite orders, each by more than any stated margin, and it's otherwise too close to tell if one is within that margin. Signs are counted likewise. A percentage is null where the mean size is within the margin. Agreement between methods doesn't show that they're right.", "quantities": [{"quantity": "the top above the reactants, in eV", "methods_and_checks": ["Plane-wave PAW DFT. rev-vdW-DF2 made the structures and vibrations, from starts that learned potentials proposed, and r²SCAN+rVV10, optB88-vdW and RPBE are single points on those structures. optB88-vdW is close kin to rev-vdW-DF2, so their agreement shows little. RPBE has no dispersion, so it binds large fragments too weakly, to the slab and to each other. A star marks what is adsorbed. Energies are electronic, with no zero-point energy unless they say so. PET-MAD ran with D3 dispersion. A covered cell keeps its whole layer, and no barrier to getting through that is counted. Against 15 barriers of small molecules on Ru, Rh, Ir and NiAl, derived from measurements (three are those of functionals that match molecular beams, one of them RPBE), the mean absolute error was 0.41 eV (46% of the mean size) in rev-vdW-DF2, 0.50 (55%) in r²SCAN+rVV10, 0.35 (39%) in optB88-vdW and 0.16 (18%) in RPBE. On average rev-vdW-DF2 put the 7 from the gas 0.56 eV (77%) too low, the 5 splittings on the surface 0.29 eV (31%) too low and the 3 recombinations 0.28 eV (22%) too high. In rev-vdW-DF2, 29 differences between them of over 0.2 eV (0.87 on average) were 58% off, and 86% had the right sign. So rev-vdW-DF2 missed our pass mark (0.2 eV and 25%, with differences under 50% off and 85% right in sign). RPBE met it. Trends between faces are barely tested. No measured case had a halogen, a precursor or a large ligand, or was on Mo or a silicide. That check is of clean faces. Among spectators only two values were checked, water's binding among O on Ru and CO's barrier to burning among O on Rh (with 0.44 of a layer, against the measured 0.5), and the mean absolute error was 0.18 eV (20% of the mean size) in rev-vdW-DF2, 0.33 (37%) in r²SCAN+rVV10, 0.18 (21%) in optB88-vdW and 0.27 (30%) in RPBE. These are too few for a pass."], "members": [{"member": "none", "rev-vdW-DF2": 1.25, "r²SCAN+rVV10": 1.47, "optB88-vdW": 1.2, "RPBE": 1.25}, {"member": "Si*, 24 in the cell, or 15.3 a nm²", "note": "Its own record lists doubts.", "rev-vdW-DF2": 0.95, "r²SCAN+rVV10": 1.04, "optB88-vdW": 0.9, "RPBE": 1.29}], "agreement": {"margin": 0.05, "all methods but RPBE": {"on_each_member's_sign": {"agree": 2, "disagree": 0}, "on_each_pair's_order": {"agree": 1, "disagree": 0}}, "all methods": {"on_each_member's_sign": {"agree": 2, "disagree": 0}, "on_each_pair's_order": {"agree": 0, "disagree": 0, "too_close_to_tell": 1}}, "r²SCAN+rVV10 against rev-vdW-DF2": {"on_each_member's_sign": {"agree": 2, "disagree": 0}, "on_each_pair's_order": {"agree": 1, "disagree": 0}, "mean_difference": 0.155, "mean_absolute_difference_as_percent_of_the_mean_size": 14.1, "mean_absolute_difference_in_changes_between_members_as_percent_of_their_mean_size": 43.3}, "optB88-vdW against rev-vdW-DF2": {"on_each_member's_sign": {"agree": 2, "disagree": 0}, "on_each_pair's_order": {"agree": 1, "disagree": 0}, "mean_difference": -0.05, "mean_absolute_difference_as_percent_of_the_mean_size": 4.5, "mean_absolute_difference_in_changes_between_members_as_percent_of_their_mean_size": 0.0}, "RPBE against rev-vdW-DF2": {"on_each_member's_sign": {"agree": 2, "disagree": 0}, "on_each_pair's_order": {"agree": 0, "disagree": 0, "too_close_to_tell": 1}, "mean_difference": 0.17, "mean_absolute_difference_as_percent_of_the_mean_size": 15.5, "mean_absolute_difference_in_changes_between_members_as_percent_of_their_mean_size": 113.3}}}]}